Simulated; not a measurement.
{"material": "TiAl₂ on AlGaSb₂(110)", "family": "metallic compounds on III–V and II–VI semiconductors", "design": {"semiconductor": "AlGaSb2", "face": "(110)", "contact": "TiAl2"}, "name": "TiAl₂ on AlGaSb₂(110)", "semiconductor": "AlGaSb2", "semiconductor_face": "(110)", "contact": "TiAl2", "contact_structure": "relaxed from COD 1528043", "contact_space_group": "Cmmm", "spin": "none, so any magnetic order is left out", "terminating_element": null, "segregated_element": null, "method": "Periodic cells of alternating semiconductor and contact, each with two interfaces and its own orientation of the contact, which takes the strain. The learned potential PET-MAD chose each cell's endings and arrangement. Our DFT code then relaxed all but the semiconductor's middle in r²SCAN (with that build's own PAW datasets, at 480 eV). That build's own runs of the bulk crystals set its energies and levels against tables of the crystals' lattices, energies of formation and HSE06 band edges. Those tables and the comparison with measurements were made beforehand, with older builds of our DFT code. A barrier joins r²SCAN's Fermi level to the bulk's HSE06 band edges through the electrostatic potential in that middle, with spin–orbit coupling in the valence edge. It and the interface energy are means of the cell's two interfaces. The interface energy is against the bulk semiconductor and the strained contact, whose strain energy is the learned potential's, at the chemical potentials given, which are in the middle of any range that is left free, and against the pure element for any added atoms. That with no reservoir has each cell at the potentials that favour it least, of those that the two crystals allow with the difference between the two mixed elements held as given. A relaxation has settled once its forces are under 0.12 eV/Å and the next step promises under 0.03 eV, or once they are under 0.35 eV/Å and two steps have gained under 0.03 eV.", "check_against_measurements": {"summary": "This method failed its comparison with measurements on such contacts. Against 47 published barriers of cleanly laid contacts on III–V crystals, nearly all pure metals and two on an antimony-covered face, it was 0.30 eV off (root mean square), and 0.19 eV too low on average. The difference between two contacts on one crystal was 0.22 eV off, which is worse than the 0.17 eV of predicting none, though the difference between two semiconductors under one metal did beat that. These compounds, the ordered alloys and interface energies are unchecked. So these values are this method's, and aren't known to be a real contact's.", "properties": {}}, "notes": ["every interface is clean and at 0 K; the search lets the outer 3 to 4 Å of each crystal mix, which for a reactive metal can take up most or all of the contact, as that may be only 11 Å thick", "the search is short and can miss the lowest arrangement, and the barriers have no image lowering or band bending", "the k-mesh is shifted to leave out the zone's centre, so states at a band's very edge aren't sampled; a negative barrier means that the Fermi level lies in the band, and its size is rough", "VASP supplied the band edges' small steps from the k-mesh to the true extrema, and the spin–orbit shift", "the two mixed elements' chemical potentials differ as the energies of formation of AlSb and GaSb do, or as nearly as the contact allows", "AlGaSb₂ is an ordered crystal, which stands for the alloy with equal parts", "a parent compound's calculated gap is 0.2 to 0.4 eV too narrow, so this crystal's is probably narrower than the real alloy's"], "electron_barrier_eV": 0.39, "hole_barrier_eV": 0.46, "hse06_band_gap_eV": 0.85, "interface_energy_J_per_m2": 1.04, "interface_energy_with_no_reservoir_J_per_m2": 1.17, "values_are": "means over the cells", "cells_without_a_result": 0, "barrier_standard_error_eV": 0.08, "barrier_standard_error_is": "from the 0.14 eV by which such a contact's cells usually scatter", "chemical_potentials_against_the_elements_eV": {"Al": -0.3, "Ga": -0.23, "Sb": -0.23, "Ti": -0.82}, "cells": [{"contact_face": "(111)", "contact_strains_percent": [4.0, -0.7], "area_angstrom2": 107.2, "formula": "Al77Ga28Sb51Ti30", "electron_barrier_eV": 0.41, "hole_barrier_eV": 0.44, "interface_energy_J_per_m2": 1.11, "rough_electron_barriers_at_the_semiconductors_upper_and_lower_faces_from_the_field_in_its_middle_eV": [0.55, 0.27], "k_mesh": [4, 2, 1], "largest_force_eV_per_angstrom": 0.075, "relaxation_settled": true, "thickest_mixed_layer_angstrom": 1.0, "contact_atoms": 83, "contact_atoms_over_3.6_angstrom_from_the_semiconductors": 47, "structure_from_the_learned_potential": {"lattice_angstrom": [[4.358, 6.152, 0.0], [-13.075, 6.152, 0.0], [-2.677, 2.618, 40.044]], "species": ["Al", "Al", "Al", "Ti", "Ti", "Ti", "Al", "Al", "Al", "Al", "Al", "Al", "Al", "Al", "Ti", "Al", "Ti", "Ti", "Ti", "Ti", "Ti", "Al", "Al", "Al", "Ga", "Sb", "Sb", "Sb", "Ga", "Ga", "Ga", "Sb", "Ga", "Sb", "Al", "Al", "Sb", "Al", "Sb", "Al", "Sb", "Ga", "Sb", "Sb", "Ga", "Sb", "Sb", "Ga", "Ga", "Sb", "Al", "Sb", "Al", "Sb", "Al", "Sb", "Al", "Ga", "Sb", "Ga", "Sb", "Ga", "Sb", "Ga", "Sb", "Sb", "Al", "Sb", "Al", "Sb", "Al", "Sb", "Al", "Ga", "Sb", "Ga", "Sb", "Ga", "Sb", "Ga", "Sb", "Sb", "Al", "Sb", "Al", "Sb", "Al", "Sb", "Al", "Ga", "Sb", "Ga", "Sb", "Ga", "Sb", "Ga", "Sb", "Al", "Al", "Al", "Sb", "Sb", "Sb", "Sb", "Al", "Sb", "Sb", "Sb", "Ga", "Ga", "Ga", "Ga", "Sb", "Al", "Al", "Al", "Sb", "Sb", "Sb", "Sb", "Al", "Sb", "Sb", "Sb", "Ga", "Ga", "Al", "Ti", "Al", "Al", "Ti", "Ti", "Ti", "Ti", "Ti", "Ga", "Al", "Al", "Al", "Al", "Al", "Al", "Al", "Al", "Ti", "Ti", "Ti", "Al", "Al", "Al", "Ti", "Ti", "Ti", "Al", "Al", "Al", "Al", "Al", "Al", "Al", "Al", "Al", "Al", "Al", "Al", "Ti", "Ti", "Ti", "Ti", "Ti", "Ti", "Al", "Al", "Al", "Al", "Al", "Al", "Al", "Al", "Al", "Al", "Al", "Al", "Ti", "Ti", "Ti"], "cartesian_positions_angstrom": [[-6.74, 4.685, -16.324], [-0.923, 4.658, -16.329], [-8.189, 10.823, -16.306], [-3.808, 4.453, -16.334], [1.994, 4.464, -16.305], [-9.636, 4.487, -16.31], [-6.736, 8.486, -15.445], [-2.376, 2.325, -15.431], [-9.671, 8.452, -15.422], [0.502, 2.318, -15.41], [-3.849, 8.448, -15.364], [-0.939, 8.476, -15.357], [0.486, 6.13, -14.614], [-5.309, 6.126, -14.583], [3.431, 6.347, -14.44], [-11.17, 6.106, -14.426], [-2.413, 6.311, -14.362], [-8.17, 6.44, -14.349], [-6.825, 3.915, -13.766], [-8.266, 9.909, -13.722], [-0.994, 3.892, -13.717], [-5.278, 10.155, -13.63], [1.951, 4.092, -13.591], [-3.879, 4.04, -13.581], [0.465, 1.957, -12.716], [-2.598, 1.724, -12.324], [-9.908, 7.954, -12.288], [-6.472, 7.983, -12.257], [-0.467, 6.13, -12.136], [-4.297, 6.263, -12.079], [-9.008, 11.904, -12.038], [-2.304, 8.032, -11.935], [-8.242, 5.579, -11.914], [0.022, 4.559, -9.982], [-2.209, 3.048, -9.933], [-10.789, 9.171, -9.928], [-4.356, 4.694, -9.865], [-6.587, 9.206, -9.819], [-8.697, 10.823, -9.695], [-6.506, 3.116, -9.616], [-8.734, 4.555, -9.599], [0.035, 6.066, -7.692], [-2.219, 1.569, -7.688], [-10.916, 7.736, -7.669], [-4.338, 6.149, -7.627], [-6.528, 7.685, -7.637], [-2.122, 7.624, -7.57], [-0.028, 0.083, -7.556], [-8.739, 6.221, -7.546], [-8.716, 4.62, -5.448], [-6.537, 9.228, -5.448], [-4.358, 4.62, -5.448], [-6.537, 3.076, -5.448], [-8.716, 10.772, -5.448], [2.179, 3.076, -5.448], [-0.0, 4.62, -5.448], [-2.179, 3.076, -5.448], [-8.716, 6.152, -3.269], [-6.537, 7.684, -3.269], [-4.358, 6.152, -3.269], [-2.179, 7.684, -3.269], [4.358, 6.152, -3.269], [-10.896, 7.684, -3.269], [-0.0, 6.152, -3.269], [-2.179, 1.532, -3.269], [-8.716, 4.62, -1.09], [-6.537, 9.228, -1.09], [-4.358, 4.62, -1.09], [-6.537, 3.076, -1.09], [-8.716, 10.772, -1.09], [2.179, 3.076, -1.09], [-0.0, 4.62, -1.09], [-2.179, 3.076, -1.09], [-8.716, 6.152, 1.09], [-6.537, 7.684, 1.09], [-4.358, 6.152, 1.09], [-2.179, 7.684, 1.09], [4.358, 6.152, 1.09], [-10.896, 7.684, 1.09], [-0.0, 6.152, 1.09], [-2.179, 1.532, 1.09], [-8.716, 4.62, 3.269], [-6.537, 9.228, 3.269], [-4.358, 4.62, 3.269], [-6.537, 3.076, 3.269], [-8.716, 10.772, 3.269], [2.179, 3.076, 3.269], [-0.0, 4.62, 3.269], [-2.179, 3.076, 3.269], [-8.716, 6.152, 5.448], [-6.537, 7.684, 5.448], [-4.358, 6.152, 5.448], [-2.179, 7.684, 5.448], [4.358, 6.152, 5.448], [-10.896, 7.684, 5.448], [-0.0, 6.152, 5.448], [-2.179, 1.532, 5.448], [2.176, 3.116, 7.558], [-6.598, 9.238, 7.586], [-2.162, 9.229, 7.588], [-8.734, 4.546, 7.604], [-4.334, 4.605, 7.653], [-8.753, 10.823, 7.676], [0.021, 4.665, 7.676], [-2.147, 3.066, 7.707], [-10.883, 7.568, 9.592], [-6.617, 7.554, 9.645], [-2.147, 7.654, 9.722], [0.155, 6.301, 9.826], [-8.765, 5.974, 9.844], [-4.354, 6.156, 9.846], [-0.127, 0.136, 9.848], [-2.161, 1.832, 10.117], [-10.805, 9.176, 11.629], [-6.665, 9.137, 11.719], [-6.558, 3.164, 11.766], [0.268, 4.687, 11.997], [-8.765, 10.81, 12.004], [-8.85, 4.47, 12.11], [-4.467, 4.807, 12.184], [-2.095, 3.384, 12.755], [-10.828, 7.504, 13.69], [-1.917, 7.499, 13.699], [-7.396, 7.604, 13.778], [0.887, 7.404, 13.821], [-0.531, 1.34, 13.923], [-6.266, 5.197, 14.618], [2.403, 5.268, 14.582], [-7.795, 11.272, 14.637], [-0.582, 5.056, 14.642], [-9.136, 5.458, 14.756], [-3.366, 5.293, 14.773], [-2.002, 2.84, 15.566], [-3.373, 9.07, 15.616], [-9.214, 8.963, 15.629], [-6.196, 9.296, 15.604], [-4.84, 3.02, 15.614], [0.916, 3.026, 15.623], [-4.896, 6.9, 16.395], [0.919, 6.815, 16.476], [-0.563, 0.677, 16.494], [-10.687, 6.852, 16.566], [-2.024, 6.861, 16.558], [-7.774, 6.889, 16.591], [-6.339, 4.727, 17.389], [-7.802, 10.852, 17.398], [-0.583, 4.707, 17.415], [2.353, 4.508, 17.346], [-3.453, 4.512, 17.411], [-9.217, 4.554, 17.431], [-6.349, 8.389, 18.297], [-0.574, 8.345, 18.289], [0.892, 2.2, 18.281], [-3.471, 8.567, 18.332], [-2.029, 2.383, 18.312], [-9.275, 8.567, 18.347], [-4.931, 6.225, 19.189], [0.86, 6.204, 19.201], [-10.761, 6.209, 19.237], [-7.83, 6.225, 19.247], [-2.035, 6.206, 19.234], [3.766, 6.207, 19.203], [-7.866, 10.046, 20.102], [-6.41, 3.89, 20.094], [-0.61, 3.874, 20.095], [-3.514, 4.056, 20.144], [2.288, 4.07, 20.128], [-4.965, 10.222, 20.172], [-3.532, 7.739, 20.99], [-2.084, 1.574, 20.98], [-9.345, 7.74, 21.003], [-0.632, 7.914, 21.049], [0.823, 1.768, 21.05], [-6.432, 7.924, 21.05], [-2.093, 5.578, 21.919], [3.713, 5.586, 21.912], [-7.915, 5.585, 21.936], [-5.008, 5.583, 21.903], [0.803, 5.575, 21.922], [-10.818, 5.587, 21.945], [-5.025, 9.393, 22.844], [-3.572, 3.243, 22.816], [2.236, 3.25, 22.821], [-0.674, 3.425, 22.87], [-7.928, 9.6, 22.846], [-6.482, 3.457, 22.852]]}, "structure_relaxed_in_r2scan": {"lattice_angstrom": [[4.358, 6.152, 0.0], [-13.075, 6.152, 0.0], [-2.674, 2.603, 40.019]], "species": ["Al", "Al", "Al", "Ti", "Ti", "Ti", "Al", "Al", "Al", "Al", "Al", "Al", "Al", "Al", "Ti", "Al", "Ti", "Ti", "Ti", "Ti", "Ti", "Al", "Al", "Al", "Ga", "Sb", "Sb", "Sb", "Ga", "Ga", "Ga", "Sb", "Ga", "Sb", "Al", "Al", "Sb", "Al", "Sb", "Al", "Sb", "Ga", "Sb", "Sb", "Ga", "Sb", "Sb", "Ga", "Ga", "Sb", "Al", "Sb", "Al", "Sb", "Al", "Sb", "Al", "Ga", "Sb", "Ga", "Sb", "Ga", "Sb", "Ga", "Sb", "Sb", "Al", "Sb", "Al", "Sb", "Al", "Sb", "Al", "Ga", "Sb", "Ga", "Sb", "Ga", "Sb", "Ga", "Sb", "Sb", "Al", "Sb", "Al", "Sb", "Al", "Sb", "Al", "Ga", "Sb", "Ga", "Sb", "Ga", "Sb", "Ga", "Sb", "Al", "Al", "Al", "Sb", "Sb", "Sb", "Sb", "Al", "Sb", "Sb", "Sb", "Ga", "Ga", "Ga", "Ga", "Sb", "Al", "Al", "Al", "Sb", "Sb", "Sb", "Sb", "Al", "Sb", "Sb", "Sb", "Ga", "Ga", "Al", "Ti", "Al", "Al", "Ti", "Ti", "Ti", "Ti", "Ti", "Ga", "Al", "Al", "Al", "Al", "Al", "Al", "Al", "Al", "Ti", "Ti", "Ti", "Al", "Al", "Al", "Ti", "Ti", "Ti", "Al", "Al", "Al", "Al", "Al", "Al", "Al", "Al", "Al", "Al", "Al", "Al", "Ti", "Ti", "Ti", "Ti", "Ti", "Ti", "Al", "Al", "Al", "Al", "Al", "Al", "Al", "Al", "Al", "Al", "Al", "Al", "Ti", "Ti", "Ti"], "cartesian_positions_angstrom": [[-6.743, 4.681, -16.33], [-0.924, 4.67, -16.313], [-8.194, 10.81, -16.293], [-3.819, 4.462, -16.312], [1.986, 4.464, -16.27], [-9.649, 4.476, -16.319], [-6.752, 8.484, -15.48], [-2.386, 2.345, -15.457], [-9.673, 8.455, -15.436], [0.521, 2.323, -15.391], [-3.886, 8.445, -15.369], [-0.941, 8.465, -15.349], [0.489, 6.147, -14.586], [-5.297, 6.119, -14.552], [3.42, 6.398, -14.433], [-11.182, 6.115, -14.423], [-2.435, 6.323, -14.355], [-8.176, 6.478, -14.255], [-6.832, 3.914, -13.815], [-8.253, 9.885, -13.711], [-1.003, 3.882, -13.715], [-5.308, 10.15, -13.635], [1.947, 4.069, -13.589], [-3.857, 4.013, -13.606], [0.474, 1.98, -12.684], [-2.638, 1.709, -12.36], [-9.901, 7.948, -12.284], [-6.45, 7.991, -12.244], [-0.514, 6.141, -12.162], [-4.272, 6.283, -12.076], [-8.893, 11.931, -12.054], [-2.307, 8.093, -11.929], [-8.185, 5.522, -11.907], [0.018, 4.557, -10.011], [-2.208, 3.023, -9.963], [-10.798, 9.155, -9.931], [-4.357, 4.69, -9.861], [-6.603, 9.199, -9.815], [-8.713, 10.82, -9.7], [-6.504, 3.106, -9.584], [-8.739, 4.545, -9.588], [0.034, 6.042, -7.708], [-2.227, 1.561, -7.686], [-10.924, 7.727, -7.658], [-4.334, 6.138, -7.63], [-6.53, 7.667, -7.628], [-2.122, 7.604, -7.548], [-0.035, 0.075, -7.563], [-8.749, 6.216, -7.546], [-8.716, 4.62, -5.448], [-6.537, 9.228, -5.448], [-4.358, 4.62, -5.448], [-6.537, 3.076, -5.448], [-8.716, 10.772, -5.448], [2.179, 3.076, -5.448], [0.0, 4.62, -5.448], [-2.179, 3.076, -5.448], [-8.716, 6.152, -3.269], [-6.537, 7.684, -3.269], [-4.358, 6.152, -3.269], [-2.179, 7.684, -3.269], [4.358, 6.152, -3.269], [-10.896, 7.684, -3.269], [0.0, 6.152, -3.269], [-2.179, 1.532, -3.269], [-8.716, 4.62, -1.09], [-6.537, 9.228, -1.09], [-4.358, 4.62, -1.09], [-6.537, 3.076, -1.09], [-8.716, 10.772, -1.09], [2.179, 3.076, -1.09], [0.0, 4.62, -1.09], [-2.179, 3.076, -1.09], [-8.716, 6.152, 1.09], [-6.537, 7.684, 1.09], [-4.358, 6.152, 1.09], [-2.179, 7.684, 1.09], [4.358, 6.152, 1.09], [-10.896, 7.684, 1.09], [0.0, 6.152, 1.09], [-2.179, 1.532, 1.09], [-8.716, 4.62, 3.269], [-6.537, 9.228, 3.269], [-4.358, 4.62, 3.269], [-6.537, 3.076, 3.269], [-8.716, 10.772, 3.269], [2.179, 3.076, 3.269], [0.0, 4.62, 3.269], [-2.179, 3.076, 3.269], [-8.716, 6.152, 5.448], [-6.537, 7.684, 5.448], [-4.358, 6.152, 5.448], [-2.179, 7.684, 5.448], [4.358, 6.152, 5.448], [-10.896, 7.684, 5.448], [0.0, 6.152, 5.448], [-2.179, 1.532, 5.448], [2.185, 3.123, 7.565], [-6.594, 9.237, 7.594], [-2.162, 9.237, 7.587], [-8.736, 4.563, 7.598], [-4.336, 4.623, 7.648], [-8.743, 10.844, 7.678], [0.027, 4.677, 7.674], [-2.148, 3.078, 7.71], [-10.87, 7.613, 9.627], [-6.612, 7.562, 9.652], [-2.131, 7.66, 9.713], [0.161, 6.302, 9.832], [-8.769, 5.985, 9.838], [-4.346, 6.178, 9.834], [-0.113, 0.165, 9.858], [-2.165, 1.848, 10.12], [-10.8, 9.211, 11.695], [-6.654, 9.158, 11.72], [-6.54, 3.182, 11.748], [0.239, 4.695, 12.018], [-8.752, 10.847, 12.019], [-8.834, 4.478, 12.066], [-4.471, 4.854, 12.178], [-2.133, 3.395, 12.773], [-10.866, 7.442, 13.685], [-1.946, 7.503, 13.701], [-7.406, 7.618, 13.767], [0.861, 7.43, 13.804], [-0.544, 1.325, 13.879], [-6.262, 5.191, 14.621], [2.359, 5.251, 14.57], [-7.785, 11.252, 14.64], [-0.602, 5.073, 14.663], [-9.096, 5.462, 14.75], [-3.376, 5.306, 14.79], [-2.009, 2.811, 15.547], [-3.362, 9.067, 15.636], [-9.209, 8.947, 15.596], [-6.178, 9.288, 15.602], [-4.846, 3.017, 15.63], [0.904, 2.994, 15.613], [-4.889, 6.905, 16.405], [0.899, 6.803, 16.458], [-0.552, 0.652, 16.468], [-10.682, 6.838, 16.555], [-2.006, 6.862, 16.572], [-7.749, 6.88, 16.6], [-6.313, 4.727, 17.375], [-7.803, 10.83, 17.375], [-0.568, 4.698, 17.391], [2.352, 4.493, 17.326], [-3.443, 4.513, 17.4], [-9.214, 4.55, 17.429], [-6.327, 8.387, 18.294], [-0.554, 8.343, 18.288], [0.889, 2.192, 18.27], [-3.461, 8.556, 18.338], [-2.026, 2.366, 18.304], [-9.282, 8.542, 18.335], [-4.912, 6.219, 19.183], [0.867, 6.193, 19.189], [-10.756, 6.199, 19.218], [-7.826, 6.211, 19.238], [-2.026, 6.198, 19.226], [3.76, 6.197, 19.175], [-7.87, 10.04, 20.083], [-6.404, 3.888, 20.088], [-0.604, 3.869, 20.085], [-3.511, 4.046, 20.148], [2.288, 4.049, 20.11], [-4.971, 10.204, 20.168], [-3.518, 7.734, 20.988], [-2.086, 1.57, 20.967], [-9.347, 7.732, 20.992], [-0.622, 7.898, 21.042], [0.815, 1.753, 21.031], [-6.434, 7.907, 21.041], [-2.095, 5.566, 21.919], [3.702, 5.576, 21.88], [-7.92, 5.575, 21.93], [-5.005, 5.579, 21.897], [0.807, 5.563, 21.912], [-10.819, 5.576, 21.93], [-5.025, 9.386, 22.834], [-3.575, 3.232, 22.811], [2.226, 3.238, 22.816], [-0.683, 3.403, 22.866], [-7.924, 9.586, 22.821], [-6.472, 3.446, 22.832]]}}, {"contact_face": "(130)", "contact_strains_percent": [3.5, 2.8], "area_angstrom2": 107.2, "formula": "Al79Ga24Sb55Ti30", "electron_barrier_eV": 0.46, "hole_barrier_eV": 0.39, "interface_energy_J_per_m2": 1.1, "k_mesh": [4, 2, 1], "largest_force_eV_per_angstrom": 0.045, "relaxation_settled": true, "thickest_mixed_layer_angstrom": 0.0, "contact_atoms": 81, "contact_atoms_over_3.6_angstrom_from_the_semiconductors": 47, "structure_from_the_learned_potential": {"lattice_angstrom": [[8.716, 0.0, 0.0], [0.0, 12.304, 0.0], [2.596, 4.951, 41.328]], "species": ["Ti", "Al", "Al", "Al", "Ti", "Ti", "Ti", "Ti", "Ti", "Al", "Al", "Al", "Al", "Al", "Al", "Al", "Al", "Al", "Ti", "Ti", "Ti", "Ti", "Ti", "Al", "Al", "Ti", "Al", "Al", "Sb", "Al", "Sb", "Sb", "Sb", "Sb", "Al", "Al", "Sb", "Sb", "Ga", "Ga", "Ga", "Sb", "Ga", "Sb", "Al", "Sb", "Al", "Sb", "Sb", "Al", "Sb", "Al", "Ga", "Ga", "Sb", "Sb", "Ga", "Sb", "Ga", "Sb", "Sb", "Al", "Sb", "Al", "Sb", "Al", "Sb", "Al", "Ga", "Sb", "Ga", "Sb", "Ga", "Sb", "Ga", "Sb", "Sb", "Al", "Sb", "Al", "Sb", "Al", "Sb", "Al", "Ga", "Sb", "Ga", "Sb", "Ga", "Sb", "Ga", "Sb", "Sb", "Al", "Sb", "Al", "Sb", "Al", "Sb", "Al", "Ga", "Sb", "Ga", "Sb", "Ga", "Sb", "Ga", "Sb", "Sb", "Al", "Sb", "Al", "Al", "Al", "Sb", "Sb", "Ga", "Ga", "Ga", "Sb", "Ga", "Sb", "Sb", "Sb", "Sb", "Sb", "Sb", "Al", "Sb", "Al", "Sb", "Sb", "Al", "Al", "Al", "Ti", "Al", "Al", "Ti", "Ti", "Ti", "Ti", "Ti", "Al", "Al", "Al", "Al", "Al", "Al", "Al", "Al", "Al", "Ti", "Ti", "Ti", "Ti", "Ti", "Ti", "Al", "Al", "Al", "Al", "Al", "Al", "Al", "Al", "Al", "Al", "Al", "Al", "Ti", "Ti", "Ti", "Al", "Al", "Al", "Ti", "Ti", "Ti", "Al", "Al", "Al", "Al", "Al", "Al", "Al", "Al", "Al"], "cartesian_positions_angstrom": [[0.082, 0.028, -19.127], [2.891, 8.232, -19.047], [2.881, 4.106, -19.044], [2.897, 0.028, -19.029], [0.075, 4.135, -19.096], [0.088, 8.237, -19.038], [5.687, 4.135, -18.918], [5.687, 0.012, -18.901], [5.682, 8.22, -18.877], [7.227, 2.086, -17.73], [4.273, 6.138, -17.689], [4.287, 2.099, -17.649], [7.256, 10.308, -17.636], [7.257, 6.171, -17.614], [1.285, 6.171, -17.624], [1.337, 2.079, -17.624], [4.289, 10.258, -17.571], [1.364, 10.284, -17.511], [2.87, 8.086, -16.37], [2.862, 0.048, -16.347], [2.761, 4.202, -16.328], [8.503, 0.124, -16.304], [8.487, 4.006, -16.264], [5.77, 8.048, -16.186], [5.755, 0.089, -16.136], [8.536, 8.351, -16.144], [5.761, 4.178, -16.093], [1.248, 2.058, -14.871], [4.09, 2.182, -14.825], [7.115, 2.088, -14.741], [0.798, 6.079, -14.735], [4.164, 6.101, -14.677], [4.234, 10.607, -14.376], [8.682, 10.862, -14.077], [1.916, 9.068, -14.074], [6.618, 9.205, -14.055], [2.013, 1.473, -12.145], [6.53, 1.426, -12.112], [4.248, 12.244, -12.072], [0.19, 6.332, -11.977], [4.38, 6.356, -11.966], [6.628, 7.737, -11.86], [8.649, 12.198, -11.736], [2.266, 7.919, -11.708], [6.532, 3.053, -9.976], [4.341, 4.586, -9.956], [2.158, 3.022, -9.958], [8.724, 4.597, -9.94], [4.391, 10.841, -9.774], [6.516, 9.24, -9.683], [8.701, 10.728, -9.589], [2.231, 9.35, -9.538], [4.357, 6.073, -7.683], [8.705, 6.096, -7.68], [6.541, 1.623, -7.68], [2.198, 1.591, -7.672], [4.384, 0.059, -7.604], [6.52, 7.627, -7.591], [8.712, 0.092, -7.555], [2.188, 7.614, -7.561], [8.716, 10.772, -5.448], [6.537, 9.228, -5.448], [8.716, 4.62, -5.448], [6.537, 3.076, -5.448], [4.358, 10.772, -5.448], [2.179, 9.228, -5.448], [4.358, 4.62, -5.448], [2.179, 3.076, -5.448], [8.716, 0.0, -3.269], [6.537, 7.684, -3.269], [8.716, 6.152, -3.269], [6.537, 1.532, -3.269], [4.358, 0.0, -3.269], [2.179, 7.684, -3.269], [4.358, 6.152, -3.269], [2.179, 1.532, -3.269], [8.716, 10.772, -1.09], [6.537, 9.228, -1.09], [8.716, 4.62, -1.09], [6.537, 3.076, -1.09], [4.358, 10.772, -1.09], [2.179, 9.228, -1.09], [4.358, 4.62, -1.09], [2.179, 3.076, -1.09], [8.716, 0.0, 1.09], [6.537, 7.684, 1.09], [8.716, 6.152, 1.09], [6.537, 1.532, 1.09], [4.358, 0.0, 1.09], [2.179, 7.684, 1.09], [4.358, 6.152, 1.09], [2.179, 1.532, 1.09], [8.716, 10.772, 3.269], [6.537, 9.228, 3.269], [8.716, 4.62, 3.269], [6.537, 3.076, 3.269], [4.358, 10.772, 3.269], [2.179, 9.228, 3.269], [4.358, 4.62, 3.269], [2.179, 3.076, 3.269], [8.716, 0.0, 5.448], [6.537, 7.684, 5.448], [8.716, 6.152, 5.448], [6.537, 1.532, 5.448], [4.358, 0.0, 5.448], [2.179, 7.684, 5.448], [4.358, 6.152, 5.448], [2.179, 1.532, 5.448], [8.696, 4.426, 7.41], [2.204, 9.324, 7.577], [8.695, 10.756, 7.601], [6.445, 3.053, 7.647], [6.558, 9.207, 7.652], [2.186, 2.999, 7.667], [4.416, 10.81, 7.686], [4.303, 4.637, 7.71], [0.123, 6.15, 9.303], [4.335, 6.533, 9.611], [8.586, 12.267, 9.761], [2.06, 7.86, 9.777], [4.359, 0.123, 9.838], [6.723, 7.641, 9.841], [2.063, 1.493, 9.877], [6.582, 1.713, 9.947], [0.815, 4.826, 11.569], [4.401, 11.172, 12.283], [7.376, 11.15, 12.284], [1.4, 2.338, 12.446], [4.258, 6.968, 12.481], [7.374, 2.771, 12.51], [4.264, 2.916, 12.52], [1.492, 11.143, 12.564], [7.302, 7.204, 12.562], [1.347, 7.396, 12.591], [5.823, 4.986, 13.856], [2.86, 4.967, 13.896], [5.818, 0.887, 13.912], [5.81, 9.059, 13.915], [3.044, 9.138, 13.999], [3.042, 0.804, 14.068], [8.579, 9.112, 14.106], [8.531, 5.032, 14.103], [8.586, 0.838, 14.135], [1.38, 2.919, 15.281], [1.399, 7.044, 15.318], [7.179, 2.934, 15.36], [1.428, 11.124, 15.408], [7.162, 7.042, 15.391], [7.191, 11.127, 15.416], [4.2, 2.942, 15.455], [4.189, 7.012, 15.466], [4.226, 11.122, 15.508], [5.764, 0.872, 16.645], [5.757, 9.083, 16.652], [5.758, 4.972, 16.657], [2.647, 4.968, 16.809], [2.657, 9.07, 16.852], [2.66, 0.889, 16.863], [8.552, 4.981, 16.792], [8.565, 9.074, 16.803], [8.566, 0.89, 16.812], [4.222, 7.02, 18.116], [4.224, 11.128, 18.135], [4.224, 2.93, 18.122], [1.258, 7.023, 18.157], [1.261, 11.134, 18.199], [1.255, 2.933, 18.159], [7.0, 7.027, 18.194], [7.002, 11.13, 18.201], [7.004, 2.926, 18.198], [8.578, 9.081, 19.485], [8.577, 0.88, 19.498], [8.576, 4.969, 19.486], [2.665, 9.081, 19.545], [2.663, 0.884, 19.569], [2.67, 4.973, 19.523], [5.477, 9.074, 19.598], [5.473, 0.877, 19.593], [5.482, 4.972, 19.607], [7.051, 7.027, 20.871], [7.045, 11.13, 20.87], [7.043, 2.917, 20.899], [4.076, 7.026, 20.907], [4.072, 11.135, 20.911], [4.082, 2.923, 20.943], [1.106, 7.027, 20.954], [1.1, 11.143, 21.018], [1.105, 2.92, 21.002]]}, "structure_relaxed_in_r2scan": {"lattice_angstrom": [[8.716, 0.0, 0.0], [0.0, 12.304, 0.0], [2.59, 4.938, 41.326]], "species": ["Ti", "Al", "Al", "Al", "Ti", "Ti", "Ti", "Ti", "Ti", "Al", "Al", "Al", "Al", "Al", "Al", "Al", "Al", "Al", "Ti", "Ti", "Ti", "Ti", "Ti", "Al", "Al", "Ti", "Al", "Al", "Sb", "Al", "Sb", "Sb", "Sb", "Sb", "Al", "Al", "Sb", "Sb", "Ga", "Ga", "Ga", "Sb", "Ga", "Sb", "Al", "Sb", "Al", "Sb", "Sb", "Al", "Sb", "Al", "Ga", "Ga", "Sb", "Sb", "Ga", "Sb", "Ga", "Sb", "Sb", "Al", "Sb", "Al", "Sb", "Al", "Sb", "Al", "Ga", "Sb", "Ga", "Sb", "Ga", "Sb", "Ga", "Sb", "Sb", "Al", "Sb", "Al", "Sb", "Al", "Sb", "Al", "Ga", "Sb", "Ga", "Sb", "Ga", "Sb", "Ga", "Sb", "Sb", "Al", "Sb", "Al", "Sb", "Al", "Sb", "Al", "Ga", "Sb", "Ga", "Sb", "Ga", "Sb", "Ga", "Sb", "Sb", "Al", "Sb", "Al", "Al", "Al", "Sb", "Sb", "Ga", "Ga", "Ga", "Sb", "Ga", "Sb", "Sb", "Sb", "Sb", "Sb", "Sb", "Al", "Sb", "Al", "Sb", "Sb", "Al", "Al", "Al", "Ti", "Al", "Al", "Ti", "Ti", "Ti", "Ti", "Ti", "Al", "Al", "Al", "Al", "Al", "Al", "Al", "Al", "Al", "Ti", "Ti", "Ti", "Ti", "Ti", "Ti", "Al", "Al", "Al", "Al", "Al", "Al", "Al", "Al", "Al", "Al", "Al", "Al", "Ti", "Ti", "Ti", "Al", "Al", "Al", "Ti", "Ti", "Ti", "Al", "Al", "Al", "Al", "Al", "Al", "Al", "Al", "Al"], "cartesian_positions_angstrom": [[0.092, 0.03, -19.125], [2.906, 8.244, -19.042], [2.889, 4.121, -19.063], [2.893, 0.028, -19.037], [0.094, 4.154, -19.089], [0.11, 8.251, -19.027], [5.703, 4.14, -18.919], [5.69, 0.026, -18.916], [5.711, 8.23, -18.897], [7.222, 2.078, -17.743], [4.294, 6.148, -17.707], [4.284, 2.105, -17.658], [7.265, 10.321, -17.644], [7.265, 6.178, -17.623], [1.296, 6.182, -17.625], [1.336, 2.08, -17.632], [4.302, 10.269, -17.597], [1.362, 10.303, -17.496], [2.894, 8.094, -16.37], [2.882, 0.067, -16.363], [2.782, 4.207, -16.377], [8.504, 0.133, -16.34], [8.482, 3.97, -16.302], [5.762, 8.079, -16.205], [5.747, 0.105, -16.16], [8.554, 8.388, -16.129], [5.732, 4.174, -16.119], [1.268, 2.075, -14.881], [4.069, 2.215, -14.798], [7.121, 2.114, -14.736], [0.715, 6.022, -14.761], [4.157, 6.098, -14.679], [4.237, 10.629, -14.361], [8.717, 10.906, -14.068], [1.904, 9.074, -14.087], [6.633, 9.25, -14.057], [2.003, 1.49, -12.136], [6.514, 1.429, -12.116], [4.227, 12.261, -12.024], [0.195, 6.31, -11.988], [4.381, 6.348, -11.958], [6.632, 7.733, -11.885], [8.639, 12.209, -11.723], [2.262, 7.911, -11.731], [6.525, 3.05, -9.966], [4.337, 4.59, -9.94], [2.159, 3.023, -9.933], [8.72, 4.598, -9.933], [4.392, 10.827, -9.76], [6.527, 9.22, -9.693], [8.696, 10.732, -9.592], [2.221, 9.34, -9.555], [4.353, 6.076, -7.68], [8.705, 6.1, -7.68], [6.538, 1.612, -7.673], [2.192, 1.571, -7.661], [4.385, 0.058, -7.6], [6.517, 7.621, -7.59], [8.705, 0.085, -7.554], [2.185, 7.614, -7.565], [8.716, 10.772, -5.448], [6.537, 9.228, -5.448], [8.716, 4.62, -5.448], [6.537, 3.076, -5.448], [4.358, 10.772, -5.448], [2.179, 9.228, -5.448], [4.358, 4.62, -5.448], [2.179, 3.076, -5.448], [8.716, 0.0, -3.269], [6.537, 7.684, -3.269], [8.716, 6.152, -3.269], [6.537, 1.532, -3.269], [4.358, 0.0, -3.269], [2.179, 7.684, -3.269], [4.358, 6.152, -3.269], [2.179, 1.532, -3.269], [8.716, 10.772, -1.09], [6.537, 9.228, -1.09], [8.716, 4.62, -1.09], [6.537, 3.076, -1.09], [4.358, 10.772, -1.09], [2.179, 9.228, -1.09], [4.358, 4.62, -1.09], [2.179, 3.076, -1.09], [8.716, 0.0, 1.09], [6.537, 7.684, 1.09], [8.716, 6.152, 1.09], [6.537, 1.532, 1.09], [4.358, 0.0, 1.09], [2.179, 7.684, 1.09], [4.358, 6.152, 1.09], [2.179, 1.532, 1.09], [8.716, 10.772, 3.269], [6.537, 9.228, 3.269], [8.716, 4.62, 3.269], [6.537, 3.076, 3.269], [4.358, 10.772, 3.269], [2.179, 9.228, 3.269], [4.358, 4.62, 3.269], [2.179, 3.076, 3.269], [8.716, 0.0, 5.448], [6.537, 7.684, 5.448], [8.716, 6.152, 5.448], [6.537, 1.532, 5.448], [4.358, 0.0, 5.448], [2.179, 7.684, 5.448], [4.358, 6.152, 5.448], [2.179, 1.532, 5.448], [8.698, 4.453, 7.433], [2.214, 9.341, 7.557], [8.698, 10.78, 7.612], [6.451, 3.063, 7.645], [6.564, 9.216, 7.663], [2.17, 2.989, 7.679], [4.419, 10.835, 7.687], [4.29, 4.636, 7.691], [0.134, 6.186, 9.314], [4.311, 6.556, 9.568], [8.532, 12.243, 9.812], [2.048, 7.925, 9.785], [4.341, 0.138, 9.865], [6.714, 7.641, 9.874], [2.01, 1.491, 9.9], [6.56, 1.735, 9.954], [0.968, 4.9, 11.581], [4.461, 11.162, 12.315], [7.405, 11.131, 12.276], [1.349, 2.387, 12.494], [4.258, 7.009, 12.504], [7.33, 2.763, 12.52], [4.271, 2.898, 12.542], [1.507, 11.108, 12.642], [7.331, 7.197, 12.589], [1.346, 7.423, 12.623], [5.823, 4.981, 13.873], [2.868, 4.96, 13.835], [5.832, 0.86, 13.93], [5.839, 9.063, 13.943], [3.07, 9.146, 14.007], [3.06, 0.776, 14.036], [8.578, 9.14, 14.117], [8.53, 4.99, 14.097], [8.573, 0.808, 14.13], [1.393, 2.908, 15.273], [1.408, 7.024, 15.311], [7.172, 2.915, 15.359], [1.443, 11.119, 15.424], [7.173, 7.032, 15.389], [7.16, 11.122, 15.419], [4.192, 2.929, 15.447], [4.194, 7.008, 15.459], [4.237, 11.118, 15.52], [5.77, 0.875, 16.665], [5.769, 9.068, 16.672], [5.773, 4.968, 16.649], [2.648, 4.954, 16.814], [2.654, 9.064, 16.86], [2.653, 0.886, 16.864], [8.566, 4.971, 16.786], [8.575, 9.066, 16.8], [8.571, 0.887, 16.806], [4.224, 7.007, 18.105], [4.219, 11.127, 18.134], [4.222, 2.93, 18.111], [1.253, 7.009, 18.148], [1.264, 11.129, 18.202], [1.249, 2.928, 18.154], [7.01, 7.018, 18.197], [7.015, 11.125, 18.21], [7.01, 2.919, 18.204], [8.586, 9.076, 19.468], [8.587, 0.88, 19.484], [8.579, 4.959, 19.477], [2.665, 9.074, 19.544], [2.664, 0.882, 19.57], [2.67, 4.96, 19.525], [5.47, 9.069, 19.595], [5.468, 0.879, 19.594], [5.48, 4.966, 19.603], [7.041, 7.022, 20.862], [7.049, 11.125, 20.86], [7.041, 2.913, 20.885], [4.079, 7.022, 20.905], [4.083, 11.132, 20.916], [4.091, 2.917, 20.947], [1.11, 7.021, 20.947], [1.106, 11.137, 21.013], [1.118, 2.919, 20.998]]}}, {"contact_face": "(021)", "contact_strains_percent": [1.8, -7.0], "area_angstrom2": 53.6, "formula": "Al42Ga14Sb26Ti16", "electron_barrier_eV": 0.3, "hole_barrier_eV": 0.55, "interface_energy_J_per_m2": 0.9, "k_mesh": [4, 4, 1], "largest_force_eV_per_angstrom": 0.047, "relaxation_settled": true, "thickest_mixed_layer_angstrom": 0.0, "contact_atoms": 46, "contact_atoms_over_3.6_angstrom_from_the_semiconductors": 26, "structure_from_the_learned_potential": {"lattice_angstrom": [[4.358, 6.152, 0.0], [-4.358, 6.152, 0.0], [0.035, 0.906, 41.138]], "species": ["Al", "Al", "Al", "Al", "Ti", "Ti", "Al", "Al", "Ti", "Ti", "Al", "Al", "Ga", "Sb", "Ga", "Sb", "Sb", "Al", "Al", "Sb", "Sb", "Ga", "Sb", "Ga", "Sb", "Al", "Sb", "Al", "Ga", "Sb", "Ga", "Sb", "Sb", "Al", "Sb", "Al", "Ga", "Sb", "Ga", "Sb", "Sb", "Al", "Sb", "Al", "Ga", "Sb", "Ga", "Sb", "Al", "Sb", "Sb", "Al", "Sb", "Ga", "Ga", "Sb", "Al", "Sb", "Sb", "Al", "Sb", "Sb", "Ga", "Ga", "Al", "Al", "Ti", "Ti", "Al", "Al", "Ti", "Ti", "Al", "Al", "Al", "Al", "Al", "Al", "Ti", "Ti", "Al", "Al", "Ti", "Ti", "Al", "Al", "Al", "Al", "Al", "Al", "Ti", "Ti", "Al", "Al", "Ti", "Ti", "Al", "Al"], "cartesian_positions_angstrom": [[-2.778, 4.528, -16.069], [-0.612, 7.607, -16.048], [1.629, 3.282, -15.605], [3.806, 6.345, -15.561], [1.72, 8.135, -15.036], [-0.464, 5.064, -14.978], [-0.336, 9.812, -14.308], [-2.54, 6.676, -14.259], [-0.153, 2.311, -13.822], [2.006, 5.359, -13.799], [-0.088, 7.224, -13.306], [-2.331, 4.051, -13.29], [0.039, 11.837, -12.543], [-2.175, 8.839, -12.344], [-0.076, 4.745, -12.318], [2.311, 7.619, -11.999], [0.08, 10.909, -9.888], [2.101, 9.182, -9.731], [2.25, 3.247, -9.709], [-0.073, 4.538, -9.703], [-2.163, 7.723, -7.646], [-4.321, 6.163, -7.633], [2.17, 7.633, -7.599], [-0.03, 6.181, -7.592], [-0.0, 10.772, -5.448], [2.179, 3.076, -5.448], [-0.0, 4.62, -5.448], [-2.179, 3.076, -5.448], [4.358, 6.152, -3.269], [-2.179, 7.684, -3.269], [-0.0, 6.152, -3.269], [2.179, 7.684, -3.269], [-0.0, 10.772, -1.09], [2.179, 3.076, -1.09], [-0.0, 4.62, -1.09], [-2.179, 3.076, -1.09], [4.358, 6.152, 1.09], [-2.179, 7.684, 1.09], [-0.0, 6.152, 1.09], [2.179, 7.684, 1.09], [-0.0, 10.772, 3.269], [2.179, 3.076, 3.269], [-0.0, 4.62, 3.269], [-2.179, 3.076, 3.269], [4.358, 6.152, 5.448], [-2.179, 7.684, 5.448], [0.0, 6.152, 5.448], [2.179, 7.684, 5.448], [-2.174, 3.11, 7.586], [-0.021, 10.752, 7.634], [0.018, 4.622, 7.638], [-2.188, 9.198, 7.639], [2.194, 7.729, 9.758], [0.036, 6.194, 9.794], [4.297, 6.133, 9.815], [-2.213, 7.614, 9.81], [-2.154, 3.324, 11.735], [0.13, 4.674, 11.986], [-0.098, 10.755, 12.007], [-2.175, 9.089, 12.002], [1.981, 8.737, 14.285], [-2.251, 7.667, 14.408], [-0.061, 5.66, 14.444], [-0.096, 10.834, 14.768], [2.238, 6.209, 15.473], [0.003, 3.149, 15.499], [-2.097, 4.979, 16.001], [0.066, 7.982, 16.016], [2.453, 3.617, 16.445], [0.255, 0.538, 16.487], [0.374, 5.258, 17.185], [2.566, 8.321, 17.248], [0.464, 10.116, 17.749], [-1.72, 7.04, 17.791], [0.531, 2.715, 18.248], [2.699, 5.778, 18.256], [-1.608, 4.502, 18.829], [0.571, 7.576, 18.841], [-3.718, 6.307, 19.339], [-1.536, 9.382, 19.331], [2.981, 7.998, 19.975], [0.797, 4.922, 19.966], [0.945, 9.685, 20.61], [-1.235, 6.606, 20.613], [3.192, 5.344, 21.12], [1.014, 2.267, 21.124], [-1.114, 4.071, 21.667], [1.064, 7.146, 21.667], [-3.242, 5.876, 22.207], [-1.065, 8.952, 22.204], [-0.993, 1.53, 22.722], [1.186, 4.61, 22.716], [1.329, 9.371, 23.361], [-0.845, 6.298, 23.372], [-0.69, 11.061, 23.99], [-2.87, 7.988, 23.999], [1.554, 6.72, 24.501], [-0.623, 3.641, 24.492]]}, "structure_relaxed_in_r2scan": {"lattice_angstrom": [[4.358, 6.152, 0.0], [-4.358, 6.152, 0.0], [0.013, 0.894, 41.105]], "species": ["Al", "Al", "Al", "Al", "Ti", "Ti", "Al", "Al", "Ti", "Ti", "Al", "Al", "Ga", "Sb", "Ga", "Sb", "Sb", "Al", "Al", "Sb", "Sb", "Ga", "Sb", "Ga", "Sb", "Al", "Sb", "Al", "Ga", "Sb", "Ga", "Sb", "Sb", "Al", "Sb", "Al", "Ga", "Sb", "Ga", "Sb", "Sb", "Al", "Sb", "Al", "Ga", "Sb", "Ga", "Sb", "Al", "Sb", "Sb", "Al", "Sb", "Ga", "Ga", "Sb", "Al", "Sb", "Sb", "Al", "Sb", "Sb", "Ga", "Ga", "Al", "Al", "Ti", "Ti", "Al", "Al", "Ti", "Ti", "Al", "Al", "Al", "Al", "Al", "Al", "Ti", "Ti", "Al", "Al", "Ti", "Ti", "Al", "Al", "Al", "Al", "Al", "Al", "Ti", "Ti", "Al", "Al", "Ti", "Ti", "Al", "Al"], "cartesian_positions_angstrom": [[-2.787, 4.543, -16.056], [-0.609, 7.634, -16.027], [1.623, 3.29, -15.584], [3.803, 6.358, -15.548], [1.719, 8.168, -15.023], [-0.468, 5.093, -15.012], [-0.327, 9.817, -14.272], [-2.539, 6.679, -14.241], [-0.153, 2.32, -13.806], [2.015, 5.363, -13.801], [-0.094, 7.193, -13.293], [-2.306, 4.081, -13.27], [0.041, 11.837, -12.573], [-2.162, 8.814, -12.345], [-0.018, 4.716, -12.321], [2.299, 7.613, -11.994], [0.063, 10.908, -9.909], [2.084, 9.168, -9.723], [2.234, 3.235, -9.7], [-0.094, 4.529, -9.7], [-2.17, 7.707, -7.628], [-4.332, 6.152, -7.642], [2.16, 7.629, -7.584], [-0.033, 6.166, -7.596], [0.0, 10.772, -5.448], [2.179, 3.076, -5.448], [0.0, 4.62, -5.448], [-2.179, 3.076, -5.448], [4.358, 6.152, -3.269], [-2.179, 7.684, -3.269], [0.0, 6.152, -3.269], [2.179, 7.684, -3.269], [0.0, 10.772, -1.09], [2.179, 3.076, -1.09], [0.0, 4.62, -1.09], [-2.179, 3.076, -1.09], [4.358, 6.152, 1.09], [-2.179, 7.684, 1.09], [0.0, 6.152, 1.09], [2.179, 7.684, 1.09], [0.0, 10.772, 3.269], [2.179, 3.076, 3.269], [0.0, 4.62, 3.269], [-2.179, 3.076, 3.269], [4.358, 6.152, 5.448], [-2.179, 7.684, 5.448], [0.0, 6.152, 5.448], [2.179, 7.684, 5.448], [-2.171, 3.103, 7.598], [-0.013, 10.768, 7.639], [0.02, 4.631, 7.631], [-2.18, 9.202, 7.645], [2.199, 7.711, 9.752], [0.041, 6.183, 9.79], [4.322, 6.133, 9.829], [-2.193, 7.624, 9.808], [-2.142, 3.289, 11.747], [0.12, 4.67, 11.967], [-0.064, 10.77, 12.032], [-2.154, 9.112, 12.005], [2.023, 8.763, 14.317], [-2.275, 7.687, 14.409], [-0.094, 5.682, 14.437], [-0.086, 10.812, 14.815], [2.23, 6.197, 15.438], [0.028, 3.176, 15.507], [-2.086, 4.976, 16.018], [0.064, 7.992, 16.001], [2.454, 3.613, 16.422], [0.261, 0.527, 16.468], [0.394, 5.247, 17.205], [2.566, 8.299, 17.23], [0.474, 10.114, 17.746], [-1.705, 7.034, 17.777], [0.532, 2.697, 18.232], [2.716, 5.771, 18.25], [-1.602, 4.487, 18.824], [0.58, 7.56, 18.83], [-3.701, 6.286, 19.324], [-1.532, 9.355, 19.306], [2.984, 7.993, 19.965], [0.796, 4.911, 19.957], [0.937, 9.68, 20.58], [-1.235, 6.614, 20.596], [3.187, 5.341, 21.106], [1.014, 2.266, 21.108], [-1.123, 4.069, 21.649], [1.062, 7.147, 21.656], [-3.25, 5.872, 22.201], [-1.074, 8.949, 22.202], [-0.996, 1.532, 22.72], [1.174, 4.606, 22.711], [1.316, 9.374, 23.34], [-0.857, 6.302, 23.347], [-0.719, 11.073, 23.989], [-2.891, 8.006, 24.006], [1.541, 6.729, 24.48], [-0.642, 3.653, 24.473]]}}], "notes_on_the_results": {"notes": ["the search could add or remove atoms at the chemical potentials given, as if from a reservoir, and the interface energy includes what that gained; had the two crystals been their only source, with pure elements left over or the alloy's proportions shifted, the same cells would give 1.17 J/m², or less if those elements reacted in turn"]}, "run_times": ["structure search with the learned potential PET-MAD, 3 runs (98 to 188 atoms): 595 to 999 s each on 16 vCPUs (AMD EPYC).", "r²SCAN relaxation of a contact's cell in our DFT code, 2 runs (186 to 188 atoms): 151 to 285 s each on 32 vCPUs (Intel Xeon).", "r²SCAN single point of a contact's cell in our DFT code, 2 runs (186 to 188 atoms): 86 to 266 s each on 32 vCPUs (AMD EPYC, Intel Xeon).", "r²SCAN single point of the bulk semiconductor in our DFT code (4 atoms): 7 s on 16 vCPUs (Intel Xeon).", "r²SCAN single points of the bulk references in our DFT code, 4 runs (2 to 6 atoms): 5 to 8 s each on 8 vCPUs (AMD EPYC).", "r²SCAN single points of the bulk references in our DFT code, 2 runs (1 to 2 atoms): 5 to 6 s each on 16 vCPUs (AMD EPYC).", "r²SCAN relaxation of a contact's cell in our DFT code (98 atoms): 56 s on 16 vCPUs (AMD EPYC).", "r²SCAN single point of a contact's cell in our DFT code (98 atoms): 65 s on 16 vCPUs (AMD EPYC)."]}